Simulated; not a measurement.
{"series": "Wet etching of SiF–O at a corner of the cage Si₄O₆, whose other corners bear H, with 3 further water molecules", "what_changes": "the etchant", "about": "These values are gathered from the members' own records, and the series may have further members that aren't given here. A pair of members is compared in the methods that have both. The methods disagree on it if two put it in opposite orders, each by more than any stated margin, and it's otherwise too close to tell if one is within that margin. Signs are counted likewise. A percentage is null where the mean size is within the margin. Agreement between methods doesn't show that they're right.", "quantities": [{"quantity": "the free-energy barrier at 25 °C, in kJ/mol, as the largest rise from the separate reactants, their complex or an intermediate", "methods_and_checks": ["Each cluster is a free molecule, whose name gives the bond that breaks after a dash, or as atoms 1 and 2 of its SMILES, and one step's rate isn't a film's etch rate. The functionals' values are def2-TZVPD single points by PySCF 2.15.1, in SMD water unless another continuum is named, on B3LYP-D4's structures, which a learned potential proposed, and with B3LYP-D4's vibrations. Any CCSD(T) is Psi4 1.11's DLPNO, with MP2's correction to the basis limit and ωB97M-V's solvation. The separate reactants are the cluster alone, and the etchant with its waters, each at 1 mol/L but for water, which is pure. Every method's barrier is along the path whose top is the lowest found by ωB97M-V, though it may start from a minimum beside that path, and every method's highest free energy is on that same path, which needn't be the lowest by the other methods. These calculations missed their check against measurements. ωB97M-V's barriers are 13 kJ/mol (17%) off on average for molecules in water, and order 49 of 53 clearly different pairs rightly, but its differences are about as far off as the measured ones are large. Against films' etch rates it's 27 kJ/mol (30%) off for Si, Ge and their compounds, and 44 (54%) too low for metals' oxides. It orders only 24 of 35 clear pairs of films rightly, and wrongly makes nitride faster than silica in dilute HF, and Ge slower than Si in H₂O₂.", {"for": ["OH⁻", "H₃O⁺ (hydrolysis)", "water, helped by H₃PO₄"], "about": "Water's own path also runs in such a bath, so a barrier above water's doesn't mean that this etchant slows the step."}, {"for": ["H₃O⁺ (hydrolysis)"], "about": "H₃O⁺ has to stay beside the bond, and one of its own few waters attacks, so its barrier is probably higher than in a bath. "}, {"for": ["HF with H₃O⁺"], "about": "The etchant's parts start together, and the cost of bringing them together from a dilute bath is left out."}], "members": [{"member": "water", "note": "Associative.", "ωB97M-V": 29.5, "PBE0-D3(BJ)": 32.6, "r²SCAN-D4": 28.6, "LC-ωPBE-D3(BJ)": 32.1, "ωB97M-V in C-PCM": 35.3}, {"member": "OH⁻", "note": "Associative.", "ωB97M-V": 38.7, "PBE0-D3(BJ)": 40.8, "r²SCAN-D4": 36.6, "LC-ωPBE-D3(BJ)": 42.6, "ωB97M-V in C-PCM": 41.2}, {"member": "H₃O⁺ (hydrolysis)", "note": "Associative.", "r²SCAN-D4": 59.7, "LC-ωPBE-D3(BJ)": 64.3, "ωB97M-V in C-PCM": 72.4}, {"member": "HF", "note": "Associative.", "ωB97M-V": 37.7, "PBE0-D3(BJ)": 39.6, "r²SCAN-D4": 34.9, "LC-ωPBE-D3(BJ)": 38.8, "ωB97M-V in C-PCM": 43.0}, {"member": "F⁻", "note": "Associative.", "ωB97M-V": 36.1, "PBE0-D3(BJ)": 39.7, "r²SCAN-D4": 32.8, "LC-ωPBE-D3(BJ)": 40.0, "ωB97M-V in C-PCM": 40.1}, {"member": "HF₂⁻", "note": "Associative.", "ωB97M-V": 42.9, "PBE0-D3(BJ)": 44.2, "r²SCAN-D4": 36.6, "LC-ωPBE-D3(BJ)": 48.8, "ωB97M-V in C-PCM": 42.8}, {"member": "HF with H₃O⁺", "note": "Associative. Its zero leaves out the coming together of HF and H₃O⁺ from a dilute bath, whose free energy is +21 kJ/mol by ωB97M-V at 1 mol/L, from three waters round each.", "ωB97M-V": 47.7, "PBE0-D3(BJ)": 49.2, "r²SCAN-D4": 43.2, "LC-ωPBE-D3(BJ)": 50.0, "ωB97M-V in C-PCM": 59.6}, {"member": "H₃PO₄", "note": "Associative.", "ωB97M-V": 36.3, "PBE0-D3(BJ)": 37.5, "r²SCAN-D4": 32.5, "LC-ωPBE-D3(BJ)": 36.7, "ωB97M-V in C-PCM": 39.8}, {"member": "water, helped by H₃PO₄", "note": "Associative.", "ωB97M-V": 40.5, "PBE0-D3(BJ)": 36.2, "r²SCAN-D4": 31.7, "LC-ωPBE-D3(BJ)": 33.8, "ωB97M-V in C-PCM": 51.6}]}, {"quantity": "the path's highest free energy above the separate reactants at 25 °C, in kJ/mol", "methods_and_checks": ["Each cluster is a free molecule, whose name gives the bond that breaks after a dash, or as atoms 1 and 2 of its SMILES, and one step's rate isn't a film's etch rate. The functionals' values are def2-TZVPD single points by PySCF 2.15.1, in SMD water unless another continuum is named, on B3LYP-D4's structures, which a learned potential proposed, and with B3LYP-D4's vibrations. Any CCSD(T) is Psi4 1.11's DLPNO, with MP2's correction to the basis limit and ωB97M-V's solvation. The separate reactants are the cluster alone, and the etchant with its waters, each at 1 mol/L but for water, which is pure. Every method's barrier is along the path whose top is the lowest found by ωB97M-V, though it may start from a minimum beside that path, and every method's highest free energy is on that same path, which needn't be the lowest by the other methods. These calculations missed their check against measurements. ωB97M-V's barriers are 13 kJ/mol (17%) off on average for molecules in water, and order 49 of 53 clearly different pairs rightly, but its differences are about as far off as the measured ones are large. Against films' etch rates it's 27 kJ/mol (30%) off for Si, Ge and their compounds, and 44 (54%) too low for metals' oxides. It orders only 24 of 35 clear pairs of films rightly, and wrongly makes nitride faster than silica in dilute HF, and Ge slower than Si in H₂O₂.", {"for": ["OH⁻", "H₃O⁺ (hydrolysis)", "water, helped by H₃PO₄"], "about": "Water's own path also runs in such a bath, so a barrier above water's doesn't mean that this etchant slows the step."}, {"for": ["H₃O⁺ (hydrolysis)"], "about": "H₃O⁺ has to stay beside the bond, and one of its own few waters attacks, so its barrier is probably higher than in a bath. "}, {"for": ["HF with H₃O⁺"], "about": "The etchant's parts start together, and the cost of bringing them together from a dilute bath is left out."}], "members": [{"member": "water", "ωB97M-V": 29.5, "PBE0-D3(BJ)": 32.6, "r²SCAN-D4": 28.6, "LC-ωPBE-D3(BJ)": 32.1, "ωB97M-V in C-PCM": 35.3}, {"member": "OH⁻", "ωB97M-V": 38.7, "PBE0-D3(BJ)": 40.8, "r²SCAN-D4": 36.6, "LC-ωPBE-D3(BJ)": 42.6, "ωB97M-V in C-PCM": 41.2}, {"member": "H₃O⁺ (hydrolysis)", "r²SCAN-D4": 59.7, "LC-ωPBE-D3(BJ)": 64.3, "ωB97M-V in C-PCM": 72.4}, {"member": "HF", "ωB97M-V": 37.7, "PBE0-D3(BJ)": 39.6, "r²SCAN-D4": 34.9, "LC-ωPBE-D3(BJ)": 38.8, "ωB97M-V in C-PCM": 43.0}, {"member": "F⁻", "ωB97M-V": 36.1, "PBE0-D3(BJ)": 39.7, "r²SCAN-D4": 32.8, "LC-ωPBE-D3(BJ)": 40.0, "ωB97M-V in C-PCM": 40.1}, {"member": "HF₂⁻", "ωB97M-V": 42.9, "PBE0-D3(BJ)": 44.2, "r²SCAN-D4": 36.6, "LC-ωPBE-D3(BJ)": 48.8, "ωB97M-V in C-PCM": 42.8}, {"member": "HF with H₃O⁺", "ωB97M-V": 47.7, "PBE0-D3(BJ)": 49.2, "r²SCAN-D4": 43.2, "LC-ωPBE-D3(BJ)": 50.0, "ωB97M-V in C-PCM": 59.6}, {"member": "H₃PO₄", "ωB97M-V": 36.3, "PBE0-D3(BJ)": 37.5, "r²SCAN-D4": 32.5, "LC-ωPBE-D3(BJ)": 36.7, "ωB97M-V in C-PCM": 39.8}, {"member": "water, helped by H₃PO₄", "ωB97M-V": 40.5, "PBE0-D3(BJ)": 36.2, "r²SCAN-D4": 31.7, "LC-ωPBE-D3(BJ)": 33.8, "ωB97M-V in C-PCM": 51.6}]}, {"quantity": "the free energy of the whole reaction with the neutral reagent, between separate molecules with no explicit water at 25 °C, in kJ/mol", "methods_and_checks": ["Each cluster is a free molecule, whose name gives the bond that breaks after a dash, or as atoms 1 and 2 of its SMILES, and one step's rate isn't a film's etch rate. The functionals' values are def2-TZVPD single points by PySCF 2.15.1, in SMD water unless another continuum is named, on B3LYP-D4's structures, which a learned potential proposed, and with B3LYP-D4's vibrations. Any CCSD(T) is Psi4 1.11's DLPNO, with MP2's correction to the basis limit and ωB97M-V's solvation. The separate reactants are the cluster alone, and the etchant with its waters, each at 1 mol/L but for water, which is pure.", "Against eight measured equilibria, ωB97M-V's net reactions are 28 kJ/mol (109%) too favourable for the four in which HF replaces a borate's OH, and 6 (47%) off on average for the rest.", {"for": ["HF"], "about": "Against the NBS tables (Wagman et al., J. Phys. Chem. Ref. Data 11, Suppl. 2, 1982), ωB97M-V in SMD hydrates a lone HF 14 kJ/mol (43%) too weakly, and a water 4 kJ/mol (16%) too strongly, which by itself makes the side with HF too high."}], "members": [{"member": "water", "ωB97M-V": -59.5, "PBE0-D3(BJ)": -63.2, "r²SCAN-D4": -66.3, "LC-ωPBE-D3(BJ)": -59.0, "CCSD(T)": -62.3, "ωB97M-V in C-PCM": -60.2}, {"member": "HF", "ωB97M-V": -80.3, "PBE0-D3(BJ)": -82.3, "r²SCAN-D4": -89.4, "LC-ωPBE-D3(BJ)": -77.5, "CCSD(T)": -84.5, "ωB97M-V in C-PCM": -78.8}, {"member": "H₃PO₄", "ωB97M-V": -50.1, "PBE0-D3(BJ)": -57.7, "r²SCAN-D4": -58.6, "LC-ωPBE-D3(BJ)": -53.8, "CCSD(T)": -53.3, "ωB97M-V in C-PCM": -48.8}], "agreement": {"margin": 4.0, "all methods": {"on_each_member's_sign": {"agree": 3, "disagree": 0}, "on_each_pair's_order": {"agree": 3, "disagree": 0}}, "PBE0-D3(BJ) against ωB97M-V": {"on_each_member's_sign": {"agree": 3, "disagree": 0}, "on_each_pair's_order": {"agree": 3, "disagree": 0}, "mean_difference": -4.43, "mean_absolute_difference_as_percent_of_the_mean_size": 7.0, "mean_absolute_difference_in_changes_between_members_as_percent_of_their_mean_size": 18.5}, "r²SCAN-D4 against ωB97M-V": {"on_each_member's_sign": {"agree": 3, "disagree": 0}, "on_each_pair's_order": {"agree": 3, "disagree": 0}, "mean_difference": -8.13, "mean_absolute_difference_as_percent_of_the_mean_size": 12.8, "mean_absolute_difference_in_changes_between_members_as_percent_of_their_mean_size": 7.6}, "LC-ωPBE-D3(BJ) against ωB97M-V": {"on_each_member's_sign": {"agree": 3, "disagree": 0}, "on_each_pair's_order": {"agree": 3, "disagree": 0}, "mean_difference": -0.133, "mean_absolute_difference_as_percent_of_the_mean_size": 3.7, "mean_absolute_difference_in_changes_between_members_as_percent_of_their_mean_size": 21.5}, "CCSD(T) against ωB97M-V": {"on_each_member's_sign": {"agree": 3, "disagree": 0}, "on_each_pair's_order": {"agree": 3, "disagree": 0}, "mean_difference": -3.4, "mean_absolute_difference_as_percent_of_the_mean_size": 5.4, "mean_absolute_difference_in_changes_between_members_as_percent_of_their_mean_size": 4.6}, "ωB97M-V in C-PCM against ωB97M-V": {"on_each_member's_sign": {"agree": 3, "disagree": 0}, "on_each_pair's_order": {"agree": 3, "disagree": 0}, "mean_difference": 0.7, "mean_absolute_difference_as_percent_of_the_mean_size": 1.8, "mean_absolute_difference_in_changes_between_members_as_percent_of_their_mean_size": 7.3}}}]}